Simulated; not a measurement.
{"formula": "Y2NbRh5Ga2", "space_group": "P4/mbm", "property": "plasma frequency and Fermi velocity", "method": {"name": "r²SCAN", "program": "The DFT code and BoltzTraP2 26.3.1", "known_error": "In our tests on 28 metals, its plasma frequencies missed the measured ones by 13% in the median and were mostly too high, most of all in the magnets Fe and FeSn, at 1.7 and 2.6 times the measured."}, "notes": ["BoltzTraP2 interpolated the bands from 78 irreducible k-points. The sums over the Fermi surface are at 300 K, without spin–orbit coupling. The plasma frequency is Drude's, unscreened. All electrons are taken to have one mean free path λ, which isn't calculated. Correlations that make electrons heavier are left out."], "values": {"plasma_frequency_eV": 3.59, "rms_fermi_velocity_1e5_m_per_s": 4.78, "resistivity_times_mean_free_path_1e-16_ohm_m2": 19.0, "lowest_plasma_frequency_eV": 1.83, "highest_plasma_frequency_eV": 5.66, "resistivity_times_mean_free_path_along_best_axis_1e-16_ohm_m2": 7.83, "resistivity_times_mean_free_path_along_worst_axis_1e-16_ohm_m2": 66.9}, "structure": {"cell": {"a": 9.789, "c": 3.521}, "sites": [["Y", "4g", 0.1725, 0.6725, 0], ["Nb", "2a", 0, 0, 0], ["Rh", "2c", 0, 0.5, 0.5], ["Rh", "8j", 0.0662, 0.202, 0.5], ["Ga", "4g", 0.375, 0.875, 0]], "relaxed_in": "r²SCAN", "starting_structure": "a calculated one from the Alexandria database"}, "ground_state": {"method": "r²SCAN", "program": "dft", "energy_above_hull_meV_per_atom": 22, "magnetic_order": "none"}, "notes_on_the_results": {"notes": ["The plasma frequency is 1.83 eV in the ab plane and 5.66 along c, with a root mean square of 3.59. On their own k-mesh, these sums have 0.36 states per eV and atom at the Fermi level.", "The resistivity times λ is 66.9 × 10⁻¹⁶ Ω m² in the ab plane and 7.83 along c, with a harmonic mean of 19.0."]}, "run_times": {"this_property": ["r²SCAN single point with band energies, 3 runs (20 atoms, 126 k-points): from 10 s (bands at 36 k-points) to 74 s (bands at 320 k-points) on 16 vCPUs, summing to 1.8 min.", "BoltzTraP2, band interpolation and Boltzmann transport, 2 runs (20 atoms, 12 bands): 4 s (36 irreducible k-points) and 4 s (78 irreducible k-points) on 4 vCPUs (AMD EPYC).", "Together these used 29 vCPU-minutes."]}}